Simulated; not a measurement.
{"formula": "HfRh3", "space_group": "Pm-3m", "property": "sound speeds, the Debye temperature, and rough estimates of the thermal conductivity", "method": {"name": "Christoffel's equation for sound, starting from the crystal as relaxed in r²SCAN+D3", "program": "dft", "run_in": "r²SCAN+D3", "by_quantity": ["Debye temperature, longitudinal speed of sound, transverse speed of sound: r²SCAN+D3, from the elastic constants"], "in_general": "The elastic constants, from strained cells in the ground state's own method, give the speeds and the Debye temperature. Cahill's model gives the conductivity of a glass, and Slack's formula a rough one for the crystal, with no scattering calculated and the anharmonicity guessed from Poisson's ratio. In our test on 51 measured crystals, with r²SCAN's elastic constants, Slack's was typically off by a factor of 2.6, either way. The ground state's own program gives the stresses. Our own scripts fit the elastic constants to them, and apply the published formulas."}, "structure": {"cell": {"a": 3.899}, "sites": [["Hf", "1a", 0, 0, 0], ["Rh", "3c", 0, 0.5, 0.5]], "relaxed_in": "r²SCAN+D3", "starting_structure": "a measured one from the Crystallography Open Database"}, "values": {"longitudinal_sound_speed_of_a_polycrystal_in_km/s": 5.57, "shear_sound_speed_of_a_polycrystal_in_km/s": 3.1, "Debye_mean_of_the_sound_speeds_in_km/s": 3.43, "highest_sound_speed_in_any_direction_in_km/s": 5.89, "lowest_sound_speed_in_any_direction_in_km/s": 2.57, "acoustic_impedance_of_a_polycrystal_in_MRayl": 76.0, "Debye_temperature_from_the_elastic_constants_in_K": 416, "least_lattice_thermal_conductivity_at_300_K_by_Cahill's_model_in_W/(m_K)": 0.96, "lattice_thermal_conductivity_at_300_K_by_Slack's_formula_in_W/(m_K)": null}, "notes_on_the_results": {"notes": ["Sound, from the elastic constants by the DFT code's r²SCAN+D3: in a polycrystal 5.57 km/s lengthwise and 3.10 in shear, from a bulk modulus of 249 GPa, a shear modulus of 131 GPa and a density of 13.65 g/cm³. Its acoustic impedance is 76.0 MRayl.", "The three waves' speeds in km/s are 5.20, 3.52 and 3.52 along a. Over all directions they range from 2.57 to 5.89.", "Debye temperature: 416 K, from a mean speed of 3.43 km/s, which is over the single crystal's directions and weights the slowest waves most.", "Cahill's model gives 0.96 W/(m K) at 300 K for the conductivity that its lattice would have as a glass, which is roughly the least that it could have.", "In r²SCAN+D3 it is a metal, whose electrons carry and scatter heat, so Slack's estimate is left out."]}, "run_times": {"this_calculation": ["r²SCAN+D3 relaxation in a fixed cell for the elastic constants, 2 runs (4 atoms, 19×19×19 k-mesh, 1 step): 14 to 21 s each on 16 vCPUs (AMD EPYC)."]}}